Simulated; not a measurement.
{"formula": "ThHfFe2H6", "space_group": "R-3m", "property": "spin–orbit splittings at the band edges", "method": {"name": "r²SCAN with spin–orbit coupling", "program": "dft", "known_error": "In our tests on 11 semiconductors with no atom heavier than tellurium, r²SCAN's split-off energies were typically 5% under the measured ones (in Carrier and Wei, arXiv:cond-mat/0403409), while its gaps are usually too narrow, and its spin splittings have had only one test against measurement (Sakano et al., arXiv:1205.3005)."}, "notes": ["The bands, and so the gap, were made self-consistent with spin–orbit coupling, with no atom moved.", "The crystal has an inversion, which with time reversal keeps every level twofold, so no band's spins are split.", "Coordinates of k are in the reciprocal axes of the conventional cell.", "The remaining notes are on the crystal's structure and ground state.", "r²SCAN puts the magnetic metals Cr, Fe and Co too low in energy beside many of their compounds, so this crystal's energy above the hull may be too high."], "structure": {"cell": {"a": 4.409, "c": 16.176}, "sites": [["Th", "3a", 0, 0, 0], ["Hf", "3b", 0, 0, 0.5], ["Fe", "6c", 0, 0, 0.2126], ["H", "18h", 0.1636, 0.8364, 0.3976]], "relaxed_in": "r²SCAN", "starting_structure": "a calculated one from the Alexandria database"}, "values": {"r²SCAN_gap_without_the_coupling_eV": 0.85, "r²SCAN_gap_with_the_coupling_eV": 0.83, "valence_top_at": "zone-boundary point k = (0, 0.5, 1)", "conduction_bottom_at": "near k = (0, 0.3, 0.98)", "valence_spin_splitting_meV": 0, "valence_spin_splitting_coefficient_α_eV_Å": 0, "conduction_spin_splitting_meV": 0, "conduction_spin_splitting_coefficient_α_eV_Å": 0}, "ground_state": {"method": "r²SCAN", "program": "dft", "energy_above_hull_meV_per_atom": 58, "magnetic_order": "none"}, "notes_on_the_results": {"notes": ["Without the coupling, neither edge is a threefold level that lies clear of the other bands, so no split-off energy is given.", "The remaining notes are on the crystal's structure and ground state.", "At its size, the gap in r²SCAN is typically 20 to 40% too narrow, by our tests, and can be under half the real one."]}, "run_times": {"this_property": ["r²SCAN+SOC single point with band energies (10 atoms, 196 k-points, with a search for the band edges over many further k-points): 14 s on 16 vCPUs (Intel Xeon)."]}}